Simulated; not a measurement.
{"formula": "GaSe", "space_group": "R3m", "property": "a calculation that gave no result", "of": {"calculation": "a search for hops in a learned potential", "settings": {"ion": "Se", "by": "interstitial"}}, "method": {"name": "a search for hops in a learned potential, for the crystal as relaxed in r²SCAN+rVV10", "program": "UPET 0.3.1, and the DFT code"}, "notes": ["The remaining notes are on the crystal's structure and ground state.", "The gap in r²SCAN+rVV10 is typically 20 to 30% too narrow, by our tests."], "structure": {"cell": {"a": 3.755, "c": 24.095}, "sites": [["Ga", "3a", 0, 0, 0], ["Ga", "3a", 0, 0, 0.1009], ["Se", "3a", 0, 0, 0.2853], ["Se", "3a", 0, 0, 0.4823]], "relaxed_in": "r²SCAN+rVV10", "starting_structure": "a calculated one from the Materials Project"}, "ground_state": {"method": "r²SCAN+rVV10", "program": "dft", "energy_above_hull_meV_per_atom": 0, "magnetic_order": "none"}, "notes_on_the_results": {"notes": ["No barrier is given for interstitial Se, since the search in the learned potential failed to reach the saddle of a hop that may decide the barrier, and a second search, in PET-OMat, gave no sound path either. So DFT had no sound path to calculate. The search ran in the learned potential PET-MAD, in a supercell of 64 atoms that repeats every 11.8 Å, with the crystal's lattice held. The interstitial and its saddles were then relaxed again in a cell of 256 atoms (19.1 Å), whose energies are given. The potential has no notion of charge. The interstitial can rest in several forms. Form A is at (0.12, 0.23, 0.05), with 2 Ga at 2.30 Å and 2 Se at 3.24 Å. Form B, which is 1.34 eV higher, is at (0.20, 0.39, 0.21), with 3 Ga at 3.21 to 3.68 Å and 2 Se at 2.39 to 2.60 Å. Form C, which is 1.32 eV higher, is a pair of Se atoms 2.28 Å apart that share one Se2 site. Form D, which is 1.47 eV higher, is a pair of Se atoms 2.30 Å apart that share one Se1 site. Energies are counted from the interstitial's lowest form. The interstitial's lowest hops are one from form A to form A, of 1.30 Å along a, with its saddle at 0.07 eV; one from form B to form B, of 1.53 Å along a, at 1.43 eV; one from form C to form B, of 1.09 Å along ⟨1 −1 0⟩, at 1.46 eV; one from form C to form C, in which the interstitial only turns in place, 2 atoms moving by 1.42 and 1.39 Å, at 1.49 eV; one from form C to form B, in which 2 atoms move together, by 2.69 and 1.40 Å, at 1.53 eV. Of 40 candidate hops, 17 were followed to a saddle. As the potential relaxes them, without DFT, the hops that it followed to a saddle cross the crystal in the ab plane at 1.53 eV, which is at best an upper limit. That figure doesn't count as a value. Halfway along, and roughly relaxed by the potential in the smaller cell, one hop whose saddle wasn't reached lies at 1.38 eV. The search broke down there, so that is no result. Every barrier, place, length and energy here, but the perfect crystal's, comes from structures that the learned potential relaxed and DFT didn't. Fixed settings of the search for hops, unless a run says otherwise: BFGS relaxes the defect's forms to 0.015 eV/Å or for 150 steps, whichever comes first. A band starts with 5 to 9 images between its ends, and has springs of 1 eV/Å² and the improved tangent. FIRE moves it to 0.3 eV/Å or for 25 steps, and then, with its top image climbing and looser limits for the others, to 0.04 eV/Å or for 80 steps. A band that passes a resting place is split there. A top image that hasn't settled is then moved on its own, by BFGS. A hop is given up if its ends relax to other places, if over 0.12 eV/Å is left on its top image, or if an atom jumps over 2.2 Å between images. In a larger cell BFGS relaxes each form and saddle to 0.01 eV/Å or for 110 steps, with a saddle kept from moving along its band. Any band still running 120 minutes into the search is stopped, and so is any relaxation at 180 minutes. Within one search, any second potential only recalculates the energies, with no atom moved, and its figures aren't given here."]}, "run_times": {"this_calculation": ["The learned potential PET-MAD, relaxations and nudged elastic bands for an interstitial's hops (65 atoms, at least 17 paths, minima and saddles relaxed again with 257 atoms): 49 min on 16 vCPUs (AMD EPYC).", "The learned potential PET-OMat, relaxations and nudged elastic bands for an interstitial's hops (65 atoms, at least 2 paths, minima and saddles relaxed again with 257 atoms): 45 min on 16 vCPUs (Intel Xeon).", "Together these used 25 vCPU-hours."]}}